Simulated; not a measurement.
{"series": "Cl on S in cubic ZnS", "what_changes": "the dopant's concentration, and with it the shape of its ordered array", "about": "These values are gathered from the members' own records, and the series may have further members that aren't given here. A pair of members is compared in the methods that have both. The methods disagree on it if two put it in opposite orders, each by more than any stated margin, and it's otherwise too close to tell if one is within that margin. Signs are counted likewise. A percentage is null where the mean size is within the margin. Agreement between methods doesn't show that they're right.", "quantities": [{"quantity": "free electrons for each dopant, with holes negative", "methods_and_checks": ["Plane-wave PAW calculations in VASP 6.6.1 (our patched build) of ordered supercells with the undoped lattice, on r²SCAN's structures (with rVV10 in a layered host), with no spin–orbit coupling. Our own script unfolds their bands onto the host's."], "members": [{"member": "1.56% of the S sites (4.0×10²⁰ cm⁻³)", "r²SCAN": 1.0, "TASK": 1.0, "LAK": 1.0}, {"member": "3.12% of the S sites (8.0×10²⁰ cm⁻³)", "HSE06": 1.0, "r²SCAN": 1.0, "TASK": 1.0, "LAK": 1.0}, {"member": "6.25% of the S sites (1.6×10²¹ cm⁻³)", "note": "In LAK it mixes so much with the band that its mass is rough.", "HSE06": 1.0, "r²SCAN": 1.0, "TASK": 1.0, "LAK": 1.0}], "agreement": {"margin": 0.15, "all methods": {"on_each_member's_sign": {"agree": 3, "disagree": 0}, "on_each_pair's_order": {"agree": 0, "disagree": 0, "too_close_to_tell": 3}}, "TASK against r²SCAN": {"on_each_member's_sign": {"agree": 3, "disagree": 0}, "on_each_pair's_order": {"agree": 0, "disagree": 0, "too_close_to_tell": 3}, "mean_difference": 0.0, "mean_absolute_difference_as_percent_of_the_mean_size": 0.0, "mean_absolute_difference_in_changes_between_members_as_percent_of_their_mean_size": null}, "LAK against r²SCAN": {"on_each_member's_sign": {"agree": 3, "disagree": 0}, "on_each_pair's_order": {"agree": 0, "disagree": 0, "too_close_to_tell": 3}, "mean_difference": 0.0, "mean_absolute_difference_as_percent_of_the_mean_size": 0.0, "mean_absolute_difference_in_changes_between_members_as_percent_of_their_mean_size": null}, "HSE06 against r²SCAN": {"on_each_member's_sign": {"agree": 2, "disagree": 0}, "on_each_pair's_order": {"agree": 0, "disagree": 0, "too_close_to_tell": 1}, "mean_difference": 0.0, "mean_absolute_difference_as_percent_of_the_mean_size": 0.0, "mean_absolute_difference_in_changes_between_members_as_percent_of_their_mean_size": null}}}, {"quantity": "the change in the gap between the host's band edges, at the undoped lattice, in eV", "methods_and_checks": ["Plane-wave PAW calculations in VASP 6.6.1 (our patched build) of ordered supercells with the undoped lattice, on r²SCAN's structures (with rVV10 in a layered host), with no spin–orbit coupling. Our own script unfolds their bands onto the host's. None of these functionals has the carriers' dynamical screening, which narrows a real doped crystal's gap, and only the hybrid has part of their exchange. The gap's narrowing by carriers missed our check: for Si in β-Ga₂O₃ and Zn in GaAs, HSE06 gave only about 12% of that inferred from measurements, and the meta-GGAs about 5%. For 11 isovalent dopants in tetrahedral hosts and In₂O₃, HSE06's change of gap, with the lattice free, always had the measured sign, and a median error of 0.02 eV, or 18% (15 to 34% in the meta-GGAs). It missed our check on the differences between one host's dopants. The array's shape matters. For 147 dopants in two shapes of cell, scaled to one concentration, r²SCAN's change of gap differed by a median of 0.012 eV (28% of it), and for one in ten by over 0.04 eV, or more than its own size. The edges are the host's own, at Γ and at Γ, and each is the mean of any states that the dopant splits, at one k-point of the cell. Its own states, a split-off one or another valley may lie further into the gap."], "members": [{"member": "1.56% of the S sites (4.0×10²⁰ cm⁻³)", "r²SCAN": -0.031, "TASK": -0.052, "LAK": -0.036}, {"member": "3.12% of the S sites (8.0×10²⁰ cm⁻³)", "HSE06": -0.101, "r²SCAN": -0.03, "TASK": -0.06, "LAK": -0.035}, {"member": "6.25% of the S sites (1.6×10²¹ cm⁻³)", "note": "In LAK it mixes so much with the band that its mass is rough.", "HSE06": -0.16, "r²SCAN": -0.04, "TASK": -0.085, "LAK": -0.041}], "agreement": {"margin": 0.01, "all methods": {"on_each_member's_sign": {"agree": 3, "disagree": 0}, "on_each_pair's_order": {"agree": 0, "disagree": 0, "too_close_to_tell": 3}}, "TASK against r²SCAN": {"on_each_member's_sign": {"agree": 3, "disagree": 0}, "on_each_pair's_order": {"agree": 0, "disagree": 0, "too_close_to_tell": 3}, "mean_difference": -0.032, "mean_absolute_difference_as_percent_of_the_mean_size": 95.0, "mean_absolute_difference_in_changes_between_members_as_percent_of_their_mean_size": null}, "LAK against r²SCAN": {"on_each_member's_sign": {"agree": 3, "disagree": 0}, "on_each_pair's_order": {"agree": 0, "disagree": 0, "too_close_to_tell": 3}, "mean_difference": -0.00367, "mean_absolute_difference_as_percent_of_the_mean_size": 10.9, "mean_absolute_difference_in_changes_between_members_as_percent_of_their_mean_size": null}, "HSE06 against r²SCAN": {"on_each_member's_sign": {"agree": 2, "disagree": 0}, "on_each_pair's_order": {"agree": 0, "disagree": 0, "too_close_to_tell": 1}, "mean_difference": -0.0955, "mean_absolute_difference_as_percent_of_the_mean_size": 272.9, "mean_absolute_difference_in_changes_between_members_as_percent_of_their_mean_size": 490.0}}}, {"quantity": "the change in the gap once the lattice is free, in eV", "methods_and_checks": ["Plane-wave PAW calculations in VASP 6.6.1 (our patched build) of ordered supercells with the undoped lattice, on r²SCAN's structures (with rVV10 in a layered host), with no spin–orbit coupling. Our own script unfolds their bands onto the host's. None of these functionals has the carriers' dynamical screening, which narrows a real doped crystal's gap, and only the hybrid has part of their exchange. The gap's narrowing by carriers missed our check: for Si in β-Ga₂O₃ and Zn in GaAs, HSE06 gave only about 12% of that inferred from measurements, and the meta-GGAs about 5%. For 11 isovalent dopants in tetrahedral hosts and In₂O₃, HSE06's change of gap, with the lattice free, always had the measured sign, and a median error of 0.02 eV, or 18% (15 to 34% in the meta-GGAs). It missed our check on the differences between one host's dopants. The array's shape matters. For 147 dopants in two shapes of cell, scaled to one concentration, r²SCAN's change of gap differed by a median of 0.012 eV (28% of it), and for one in ten by over 0.04 eV, or more than its own size. The edges are the host's own, at Γ and at Γ, and each is the mean of any states that the dopant splits, at one k-point of the cell. Its own states, a split-off one or another valley may lie further into the gap. To that is added the undoped host's change of gap, in r²SCAN, under the strain that would free the doped cell."], "members": [{"member": "1.56% of the S sites (4.0×10²⁰ cm⁻³)", "r²SCAN": -0.062, "TASK": -0.082, "LAK": -0.067}, {"member": "3.12% of the S sites (8.0×10²⁰ cm⁻³)", "HSE06": -0.158, "r²SCAN": -0.087, "TASK": -0.117, "LAK": -0.092}, {"member": "6.25% of the S sites (1.6×10²¹ cm⁻³)", "note": "In LAK it mixes so much with the band that its mass is rough.", "HSE06": -0.255, "r²SCAN": -0.135, "TASK": -0.18, "LAK": -0.136}], "agreement": {"margin": 0.01, "all methods": {"on_each_member's_sign": {"agree": 3, "disagree": 0}, "on_each_pair's_order": {"agree": 3, "disagree": 0}}, "TASK against r²SCAN": {"on_each_member's_sign": {"agree": 3, "disagree": 0}, "on_each_pair's_order": {"agree": 3, "disagree": 0}, "mean_difference": -0.0317, "mean_absolute_difference_as_percent_of_the_mean_size": 33.5, "mean_absolute_difference_in_changes_between_members_as_percent_of_their_mean_size": 34.2}, "LAK against r²SCAN": {"on_each_member's_sign": {"agree": 3, "disagree": 0}, "on_each_pair's_order": {"agree": 3, "disagree": 0}, "mean_difference": -0.00367, "mean_absolute_difference_as_percent_of_the_mean_size": 3.9, "mean_absolute_difference_in_changes_between_members_as_percent_of_their_mean_size": 5.5}, "HSE06 against r²SCAN": {"on_each_member's_sign": {"agree": 2, "disagree": 0}, "on_each_pair's_order": {"agree": 1, "disagree": 0}, "mean_difference": -0.0955, "mean_absolute_difference_as_percent_of_the_mean_size": 86.0, "mean_absolute_difference_in_changes_between_members_as_percent_of_their_mean_size": 102.1}}}, {"quantity": "the Fermi level's depth into the conduction band, in eV", "methods_and_checks": ["Plane-wave PAW calculations in VASP 6.6.1 (our patched build) of ordered supercells with the undoped lattice, on r²SCAN's structures (with rVV10 in a layered host), with no spin–orbit coupling. Our own script unfolds their bands onto the host's. The rise of the absorption edge, or of the Fermi level over the valence edge, missed our check: for 10 donors in oxides and GaN, HSE06's was always above the measured one, by a median of 0.24 eV, or 82%, and the meta-GGAs' by 0.23 to 0.29 eV. It had the right order in 39 of the 41 pairs of one lab's samples that differ by over 0.05 eV. Between two shapes of cell, for 120 donors and acceptors in r²SCAN, the dopant's effect on the Fermi level differed by a median of 0.006 eV (2% of its depth), and for one in ten by over 0.04 eV (9%). Its effect on the mass differed by under 4% of the mass for nine in ten."], "members": [{"member": "1.56% of the S sites (4.0×10²⁰ cm⁻³)", "r²SCAN": 0.716, "TASK": 0.621, "LAK": 0.656}, {"member": "3.12% of the S sites (8.0×10²⁰ cm⁻³)", "HSE06": 1.033, "r²SCAN": 0.989, "TASK": 0.84, "LAK": 0.893}, {"member": "6.25% of the S sites (1.6×10²¹ cm⁻³)", "note": "In LAK it mixes so much with the band that its mass is rough.", "HSE06": 1.222, "r²SCAN": 1.134, "TASK": 0.941, "LAK": 1.007}], "agreement": {"margin": 0.03, "all methods": {"on_each_member's_sign": {"agree": 3, "disagree": 0}, "on_each_pair's_order": {"agree": 3, "disagree": 0}}, "TASK against r²SCAN": {"on_each_member's_sign": {"agree": 3, "disagree": 0}, "on_each_pair's_order": {"agree": 3, "disagree": 0}, "mean_difference": -0.146, "mean_absolute_difference_as_percent_of_the_mean_size": 15.4, "mean_absolute_difference_in_changes_between_members_as_percent_of_their_mean_size": 23.4}, "LAK against r²SCAN": {"on_each_member's_sign": {"agree": 3, "disagree": 0}, "on_each_pair's_order": {"agree": 3, "disagree": 0}, "mean_difference": -0.0943, "mean_absolute_difference_as_percent_of_the_mean_size": 10.0, "mean_absolute_difference_in_changes_between_members_as_percent_of_their_mean_size": 16.0}, "HSE06 against r²SCAN": {"on_each_member's_sign": {"agree": 2, "disagree": 0}, "on_each_pair's_order": {"agree": 1, "disagree": 0}, "mean_difference": 0.066, "mean_absolute_difference_as_percent_of_the_mean_size": 6.2, "mean_absolute_difference_in_changes_between_members_as_percent_of_their_mean_size": 30.3}}}, {"quantity": "the electrons' optical mass, in free electron masses", "methods_and_checks": ["Plane-wave PAW calculations in VASP 6.6.1 (our patched build) of ordered supercells with the undoped lattice, on r²SCAN's structures (with rVV10 in a layered host), with no spin–orbit coupling. Our own script unfolds their bands onto the host's. The masses missed our check against measured plasma energies: for 10 pairs of host and dopant, HSE06's median error was 32%, and the meta-GGAs' 19 to 34%. In HSE06, Mo in In₂O₃ got no mass, and counts as a miss. P in Ge was within 1%, Sn in In₂O₃ about 10% too light, C in GaAs 45% too heavy, and Nb in SrTiO₃ 65% too light. Two labs' masses for Al in ZnO themselves differ by a factor of 1.8. Between two shapes of cell, for 120 donors and acceptors in r²SCAN, the dopant's effect on the Fermi level differed by a median of 0.006 eV (2% of its depth), and for one in ten by over 0.04 eV (9%). Its effect on the mass differed by under 4% of the mass for nine in ten."], "members": [{"member": "1.56% of the S sites (4.0×10²⁰ cm⁻³)", "r²SCAN": 0.366, "TASK": 0.407, "LAK": 0.388}, {"member": "3.12% of the S sites (8.0×10²⁰ cm⁻³)", "HSE06": 0.43, "r²SCAN": 0.467, "TASK": 0.5, "LAK": 0.485}, {"member": "6.25% of the S sites (1.6×10²¹ cm⁻³)", "note": "In LAK it mixes so much with the band that its mass is rough.", "HSE06": 0.456, "r²SCAN": 0.496, "TASK": 0.475, "LAK": 0.507}], "agreement": {"margin": 0.04, "all methods": {"on_each_member's_sign": {"agree": 3, "disagree": 0}, "on_each_pair's_order": {"agree": 2, "disagree": 0, "too_close_to_tell": 1}}, "TASK against r²SCAN": {"on_each_member's_sign": {"agree": 3, "disagree": 0}, "on_each_pair's_order": {"agree": 2, "disagree": 0, "too_close_to_tell": 1}, "mean_difference": 0.0177, "mean_absolute_difference_as_percent_of_the_mean_size": 7.1, "mean_absolute_difference_in_changes_between_members_as_percent_of_their_mean_size": 47.7}, "LAK against r²SCAN": {"on_each_member's_sign": {"agree": 3, "disagree": 0}, "on_each_pair's_order": {"agree": 2, "disagree": 0, "too_close_to_tell": 1}, "mean_difference": 0.017, "mean_absolute_difference_as_percent_of_the_mean_size": 3.8, "mean_absolute_difference_in_changes_between_members_as_percent_of_their_mean_size": 8.5}, "HSE06 against r²SCAN": {"on_each_member's_sign": {"agree": 2, "disagree": 0}, "on_each_pair's_order": {"agree": 0, "disagree": 0, "too_close_to_tell": 1}, "mean_difference": -0.0385, "mean_absolute_difference_as_percent_of_the_mean_size": 8.0, "mean_absolute_difference_in_changes_between_members_as_percent_of_their_mean_size": null}}}, {"quantity": "the electrons' optical mass over that of the undoped host's rigid bands with as many, less one, in %", "methods_and_checks": ["Plane-wave PAW calculations in VASP 6.6.1 (our patched build) of ordered supercells with the undoped lattice, on r²SCAN's structures (with rVV10 in a layered host), with no spin–orbit coupling. Our own script unfolds their bands onto the host's. Between two shapes of cell, for 120 donors and acceptors in r²SCAN, the dopant's effect on the Fermi level differed by a median of 0.006 eV (2% of its depth), and for one in ten by over 0.04 eV (9%). Its effect on the mass differed by under 4% of the mass for nine in ten."], "members": [{"member": "1.56% of the S sites (4.0×10²⁰ cm⁻³)", "r²SCAN": 2.0, "TASK": 2.0, "LAK": 4.0}, {"member": "3.12% of the S sites (8.0×10²⁰ cm⁻³)", "HSE06": 1.0, "r²SCAN": 3.0, "TASK": 3.0, "LAK": 5.0}, {"member": "6.25% of the S sites (1.6×10²¹ cm⁻³)", "note": "In LAK it mixes so much with the band that its mass is rough.", "HSE06": -7.0, "r²SCAN": -1.0, "TASK": -4.0, "LAK": -2.0}], "agreement": {"margin": 8.0, "all methods": {"on_each_member's_sign": {"agree": 0, "disagree": 0, "too_close_to_tell": 3}, "on_each_pair's_order": {"agree": 0, "disagree": 0, "too_close_to_tell": 3}}, "TASK against r²SCAN": {"on_each_member's_sign": {"agree": 0, "disagree": 0, "too_close_to_tell": 3}, "on_each_pair's_order": {"agree": 0, "disagree": 0, "too_close_to_tell": 3}, "mean_difference": -1.0, "mean_absolute_difference_as_percent_of_the_mean_size": null, "mean_absolute_difference_in_changes_between_members_as_percent_of_their_mean_size": null}, "LAK against r²SCAN": {"on_each_member's_sign": {"agree": 0, "disagree": 0, "too_close_to_tell": 3}, "on_each_pair's_order": {"agree": 0, "disagree": 0, "too_close_to_tell": 3}, "mean_difference": 1.0, "mean_absolute_difference_as_percent_of_the_mean_size": null, "mean_absolute_difference_in_changes_between_members_as_percent_of_their_mean_size": null}, "HSE06 against r²SCAN": {"on_each_member's_sign": {"agree": 0, "disagree": 0, "too_close_to_tell": 2}, "on_each_pair's_order": {"agree": 0, "disagree": 0, "too_close_to_tell": 1}, "mean_difference": -4.0, "mean_absolute_difference_as_percent_of_the_mean_size": null, "mean_absolute_difference_in_changes_between_members_as_percent_of_their_mean_size": null}}}, {"quantity": "the rise of the vertical absorption edge with electrons, at the undoped lattice, in eV", "methods_and_checks": ["Plane-wave PAW calculations in VASP 6.6.1 (our patched build) of ordered supercells with the undoped lattice, on r²SCAN's structures (with rVV10 in a layered host), with no spin–orbit coupling. Our own script unfolds their bands onto the host's. None of these functionals has the carriers' dynamical screening, which narrows a real doped crystal's gap, and only the hybrid has part of their exchange. The rise of the absorption edge, or of the Fermi level over the valence edge, missed our check: for 10 donors in oxides and GaN, HSE06's was always above the measured one, by a median of 0.24 eV, or 82%, and the meta-GGAs' by 0.23 to 0.29 eV. It had the right order in 39 of the 41 pairs of one lab's samples that differ by over 0.05 eV."], "members": [{"member": "1.56% of the S sites (4.0×10²⁰ cm⁻³)", "r²SCAN": 0.746, "TASK": 0.633, "LAK": 0.68}, {"member": "3.12% of the S sites (8.0×10²⁰ cm⁻³)", "HSE06": 1.03, "r²SCAN": 1.056, "TASK": 0.877, "LAK": 0.951}, {"member": "6.25% of the S sites (1.6×10²¹ cm⁻³)", "note": "In LAK it mixes so much with the band that its mass is rough.", "HSE06": 1.188, "r²SCAN": 1.219, "TASK": 0.971, "LAK": 1.084}], "agreement": {"margin": 0.03, "all methods": {"on_each_member's_sign": {"agree": 3, "disagree": 0}, "on_each_pair's_order": {"agree": 3, "disagree": 0}}, "TASK against r²SCAN": {"on_each_member's_sign": {"agree": 3, "disagree": 0}, "on_each_pair's_order": {"agree": 3, "disagree": 0}, "mean_difference": -0.18, "mean_absolute_difference_as_percent_of_the_mean_size": 17.9, "mean_absolute_difference_in_changes_between_members_as_percent_of_their_mean_size": 28.5}, "LAK against r²SCAN": {"on_each_member's_sign": {"agree": 3, "disagree": 0}, "on_each_pair's_order": {"agree": 3, "disagree": 0}, "mean_difference": -0.102, "mean_absolute_difference_as_percent_of_the_mean_size": 10.1, "mean_absolute_difference_in_changes_between_members_as_percent_of_their_mean_size": 14.6}, "HSE06 against r²SCAN": {"on_each_member's_sign": {"agree": 2, "disagree": 0}, "on_each_pair's_order": {"agree": 1, "disagree": 0}, "mean_difference": -0.0285, "mean_absolute_difference_as_percent_of_the_mean_size": 2.5, "mean_absolute_difference_in_changes_between_members_as_percent_of_their_mean_size": 3.1}}}, {"quantity": "the lattice's mean linear strain over the dopants' density, in Å³", "methods_and_checks": [{"for": ["1.56% of the S sites (4.0×10²⁰ cm⁻³)"], "about": "r²SCAN in VASP 6.6.1 (our patched build): the stress of an ordered supercell, relaxed at the undoped lattice, over the host's stiffness. Against measured lattices, for 17 dopants in Si, Ge, diamond, GaAs, GaSb and two oxides, the median error in the strain over the dopants' density was 0.25 Å³, or 9%, with every sign right, which passed our check. In those oxides, Nb's in SrTiO₃ was 1% too large, and Sn's in In₂O₃ 37% too small. It has no layered host."}, {"for": ["3.12% of the S sites (8.0×10²⁰ cm⁻³)", "6.25% of the S sites (1.6×10²¹ cm⁻³)"], "about": "r²SCAN in VASP 6.6.1 (our patched build): the stress of an ordered supercell, relaxed at the undoped lattice, over the host's stiffness. Against measured lattices, for 17 dopants in Si, Ge, diamond, GaAs, GaSb and two oxides, the median error in the strain over the dopants' density was 0.25 Å³, or 9%, with every sign right, which passed our check. In those oxides, Nb's in SrTiO₃ was 1% too large, and Sn's in In₂O₃ 37% too small. It has no layered host. "}], "members": [{"member": "1.56% of the S sites (4.0×10²⁰ cm⁻³)", "r²SCAN": 5.53}, {"member": "3.12% of the S sites (8.0×10²⁰ cm⁻³)", "r²SCAN": 5.14}, {"member": "6.25% of the S sites (1.6×10²¹ cm⁻³)", "note": "In LAK it mixes so much with the band that its mass is rough.", "r²SCAN": 4.28}]}]}